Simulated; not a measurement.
{"formula": "Cu2Al2TeSe3", "space_group": "C2", "property": "point defect", "of": {"defect": "Mg on Al's site"}, "method": {"name": "HSE06 supercell at one k-point, with the atoms held where r²SCAN left them after a search in PBEsol, and corrected for its size", "program": "VASP 6.6.1, with our DFT code for the band gap and the permittivities, and pydefect 0.10.1 for the correction", "known_error": "Only two deep acceptors' levels were checked, which were 0.06 and 0.13 eV deeper than measured."}, "notes": ["Charges from +1 to −1 were calculated, in a supercell of 48 atoms whose images lie 10.7 Å apart. There, at one mean-value k-point, away from Γ, VASP relaxed eight defect structures with PBEsol, and then, with r²SCAN, the best at each charge that the defect held. A relaxation stops, often at its first step in the second functional, once it is predicted to gain under 4 meV more in the first or 8 meV in the second, and that gain is counted. One that runs out of steps may have up to 50 meV left. The size correction (after Kumagai and Oba) uses a static permittivity of 9.1 to 9.6 by axis.", "Only the nearest neighbours are listed, so longer bonds may be left out.", "A shallow level's depth isn't the hybrid's own, since the model takes its mass and permittivity from the study in r²SCAN.", "The remaining notes are on the crystal's structure and ground state.", "r²SCAN puts Cu's and Ag's filled d levels too high, so such a compound's gap is typically 0.6 to 1.1 eV too narrow, and can close."], "caution": "Some of these results are doubtful; see the notes after them.", "structure": {"cell": {"a": 12.59, "b": 5.707, "c": 5.71, "beta": 116.33}, "sites": [["Cu", "4c", 0.1308, 0, 0.8678], ["Al", "4c", 0.1294, 0.5241, 0.3908], ["Te", "2a", 0, 0.2559, 0], ["Se", "2b", 0, 0.7636, 0.5], ["Se", "4c", 0.25, 0.2647, 0.746]], "relaxed_in": "r²SCAN", "starting_structure": "a calculated one from the Open Quantum Materials Database"}, "values": {"host_band_gap_eV": 2.09, "stable_charges": [0, -1], "transition_levels": [{"charges": "0/-1", "above_valence_band_eV": 0.08, "below_conduction_band_eV": 2.01, "kind": "shallow acceptor"}]}, "ground_state": {"method": "r²SCAN", "program": "our DFT code", "energy_above_hull_meV_per_atom": 16, "magnetic_order": "none"}, "notes_on_the_results": {"notes": ["VASP then ran HSE06 on two of the defect's structures and on the perfect cell, with the atoms held. Those are the states that were stable in r²SCAN or might become so, and the hybrid hasn't tested any other charge. The valence-band top is the perfect cell's highest level, moved by r²SCAN's step from its k-point to the true top, and the gap of 2.1 eV is HSE06's by our DFT code. These values leave out spin–orbit coupling, which narrows the ground state's gap by 0.04 eV.", "As the Fermi level rises through the gap, the defect's charge goes from 0 to −1. (0/−1) is shallow: no deeper state of its hole was found, and a hydrogen-like model with a calculated band mass of 0.53 free-electron masses binds it by roughly 0.083 eV. No positive state was found to be stable in the gap.", "Counting from the valence-band top, the study from r²SCAN's energies, in the same gap, has (0/−1) shallow, about 0.083 eV from the valence-band top by a hydrogen-like model.", "At a charge of −1, it has 3 Se at 2.53 Å and 1 Te at 2.72 Å, where Al had 3 Se at 2.42 Å and 1 Te at 2.60 Å.", "In HSE06 some of the charge is in a band at a charge of 0, so that state is left out.", "These further numbers aren't settled. A state at a charge of 0 isn't counted, since some of the charge is in a band. If it is counted, then by HSE06's own states, at 0 and −1, (0/−1) lies 0.19 eV above the valence-band top. The energy of so spread a hole depends on the cell. At its one k-point, the perfect crystal's highest filled level lies 0.17 eV below the valence-band top, and the hole gains up to 0.12 eV by exchange with itself."]}, "run_times": {"this_property": ["Our DFT code, r²SCAN single point (8 atoms, 48 k-points): 7 s on 4 vCPUs (Intel Xeon 6975P-C).", "Our DFT code, HSE06 single point with band energies (8 atoms, 75 k-points, bands at 2 k-points): 97 s on 16 vCPUs (AMD EPYC).", "Our DFT code, r²SCAN single point with band energies (8 atoms, 5×5×5 k-mesh, bands at 4 k-points): 20 s on 4 vCPUs (AMD EPYC).", "Our DFT code, r²SCAN DFPT Γ-point phonons, permittivity and Born charges with their ground state (8 atoms, 128 k-points, further k-points of its own for the field's response): 79 s on 16 vCPUs (AMD EPYC).", "pydefect, finite-size charge corrections, 8 runs: 2 to 3 s each on 4 vCPUs (AMD EPYC), summing to 18 s.", "Its runs, timed or not, include those on the perfect crystal, and the semilocal search for the defect's structures."]}}